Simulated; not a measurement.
{"formula": "Cs6K7", "space_group": "P6_3/mmc", "property": "electric field gradients and quadrupole couplings", "method": {"name": "r²SCAN", "program": "dft", "known_error": "In our tests on 74 crystals, 83 quadrupole couplings of various elements lay typically 10% from the measured ones, and within 25% four times in five, though small ones can be far off."}, "notes": ["The gradients are for atoms at rest. Vzz is the tensor's principal value of largest size. A coupling is the size of eQVzz/h, for the isotope's tabulated quadrupole moment Q (Stone, IAEA, INDC(NDS)-0833, 2021). A site's number counts its element's sites in the structure's order."], "values": {"sites": {"Cs1": {"Vzz_1e21_V_per_m2": -2.05, "asymmetry": 0.0, "isotope": "133Cs", "quadrupole_coupling_size_MHz": 0.17, "highest_NQR_line_MHz": 0.036}, "Cs2": {"Vzz_1e21_V_per_m2": -2.31, "asymmetry": 0.0, "isotope": "133Cs", "quadrupole_coupling_size_MHz": 0.192, "highest_NQR_line_MHz": 0.041}, "Cs3": {"Vzz_1e21_V_per_m2": null}, "Cs4": {"Vzz_1e21_V_per_m2": 2.26, "asymmetry": 0.0, "isotope": "133Cs", "quadrupole_coupling_size_MHz": 0.187, "highest_NQR_line_MHz": 0.04}, "K1": {"Vzz_1e21_V_per_m2": -0.48, "asymmetry": 0.0, "Vzz_axis": "along c", "isotope": "39K", "quadrupole_coupling_size_MHz": 0.695, "highest_NQR_line_MHz": 0.347}, "K2": {"Vzz_1e21_V_per_m2": -0.39, "asymmetry": 0.07, "isotope": "39K", "quadrupole_coupling_size_MHz": 0.564, "highest_NQR_line_MHz": 0.282}}}, "structure": {"cell": {"a": 9.313, "c": 33.826}, "sites": [["Cs", "2b", 0, 0, 0.25], ["Cs", "2c", "1/3", "2/3", 0.25], ["Cs", "4f", "1/3", "2/3", 0.5228], ["Cs", "4f", "1/3", "2/3", 0.6768], ["K", "2a", 0, 0, 0], ["K", "12k", 0.1675, 0.335, 0.1127]], "relaxed_in": "r²SCAN", "starting_structure": "a calculated one from the Materials Project"}, "ground_state": {"method": "r²SCAN", "program": "dft", "energy_above_hull_meV_per_atom": 2, "magnetic_order": "none"}, "notes_on_the_results": {"notes": ["In 10²¹ V/m², Vzz comes out as −0.12 (asymmetry 0.00) at Cs3. That isn't given as a value, since it changes much with the k-points.", "At K1, a coarser mesh of k-points changes the gradient by 9%.", "At K2, a coarser mesh of k-points changes the gradient by 6%.", "At Cs1, Cs2 and Cs4, a coarser mesh of k-points may change the gradient by up to a quarter, or by 0.04 × 10²¹ V/m² where it is small."]}, "run_times": {"this_property": ["r²SCAN single point with electric field gradients, 2 runs (26 atoms): 29 s (72 k-points) and 33 s (50 k-points) on 16 vCPUs (AMD EPYC)."]}}